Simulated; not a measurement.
{"formula": "CsKPuCl6", "space_group": "Cc", "property": "magnetic ground state among collinear orders", "method": {"name": "r²SCAN+U (U = 1 eV on Pu)", "program": "dft", "known_error": "Our tests don't give its error for the magnetic order of a compound of Np or Pu, and it can choose the wrong order, or give one to a crystal that really has none."}, "notes": ["The moments are spins alone, and a site's is that within a sphere whose radius is about 0.4 of its atom's shortest bond.", "The values with spin–orbit coupling rest on a further run, with no atom moved and the spins started along c. All the others leave it out. A small change in an actinide's spin doesn't show that the coupling matters little.", "The moments on plutonium are the spins alone, without the orbital moment, which opposes the spin and is usually as large or larger. The real moments on plutonium, and their order, may be quite different, or they may vanish."], "caution": "Some of these results are doubtful; see the notes after them.", "values": {"magnetic_order": "ferromagnetic", "kind_of_order_is_decided_in_this_method": false, "net_moment_μB_per_formula_unit": 4.0, "magnetisation_T": 0.16, "site_moments_μB": {"Pu": 3.86}, "with_spin_orbit": {"sizes_of_spin_moments_μB": {"Pu": 3.68}, "net_spin_moment_μB_per_formula_unit": 3.86}, "without_it_on_the_same_k_points": {"sizes_of_spin_moments_μB": {"Pu": 3.86}, "net_spin_moment_μB_per_formula_unit": 4.0}, "list_of_orders": [{"order": "parallel spins", "energy_meV_per_magnetic_atom": 0}, {"order": "spins opposed in 1/4 of the Pu–Pu pairs at 7.36 Å and half at 7.39 Å", "energy_meV_per_magnetic_atom": 0.1}, {"order": "spins opposed in 1/4 of the Pu–Pu pairs at 7.36 Å and all at 7.39 Å", "energy_meV_per_magnetic_atom": 0.1}, {"order": "spins opposed in all of the Pu–Pu pairs at 7.36 Å and all at 7.39 Å", "energy_meV_per_magnetic_atom": 0.1}]}, "structure": {"cell": {"a": 7.436, "b": 13.118, "c": 11.935, "beta": 90.32}, "sites": [["Cs", "4a", 0, 0.0016, 0], ["K", "4a", 0.0029, 0.332, 0.2711], ["Pu", "4a", 0.0017, 0.3352, 0.8581], ["Cl", "4a", 0.0519, 0.166, 0.7476], ["Cl", "4a", 0.2175, 0.11, 0.2439], ["Cl", "4a", 0.2168, 0.4486, 0.7396], ["Cl", "4a", 0.2664, 0.2691, 0.9821], ["Cl", "4a", 0.2831, 0.2617, 0.4903], ["Cl", "4a", 0.4699, 0.0001, 0.4781]], "relaxed_in": "r²SCAN+U (U = 1 eV on Pu)", "starting_structure": "a calculated one from the Alexandria database"}, "ground_state": {"method": "r²SCAN+U", "program": "dft", "energy_above_hull_meV_per_atom": 13}, "notes_on_the_results": {"notes": ["By their coarse meshes of k-points, the list's energies can be several meV off.", "The crystal's relaxation moved far from the starting structure.", "The crystal's relaxation began in space group P-31c with 18 atoms in the primitive cell, and didn't keep that symmetry.", "The magnetic order is undecided, since the lowest states are too close to rank with confidence. One of them has opposed spins and no net moment, and the values are for another. The spins lie 7.4 Å or more apart and hardly couple, so they would be paramagnetic at all but the lowest temperatures.", "This is the lowest state found from 14 collinear starts. The list's distances and energies, per Pu, are from rougher runs with fewer k-points, on the structure relaxed from parallel spins. In the rougher runs, an opposed order at +0.2 meV per Pu has a gap in r²SCAN+U that is 0.13 eV wider than parallel spins'. The list leaves out further states, from +0.1 up.", "The electrons with a U may settle in several states, and this is the lowest that a search found in this cell. The orbitals with a U have less symmetry than the starting structure, and the atoms were free to follow. An order of f orbitals can distort a crystal far more here than it really does."]}}